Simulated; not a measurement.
{"formula": "Ta5Au", "space_group": "Cmmm", "property": "orbital make-up of the electronic states", "method": {"name": "r²SCAN, with Löwdin's projections of the states", "program": "our DFT code", "known_error": "In our tests on 61 crystals, our DFT code and VASP agreed within 0.05 eV on a centre and 1 point on a share nine times in ten, but another choice of orbitals often changes a share by 10 to 60% of itself, and typically moves a centre by 0.1 eV, or by 0.3 for an early metal's d and 0.7 for a metal's p."}, "notes": ["Our DFT code projects the states on free atoms' orbitals, made orthogonal by Löwdin's method, and our own script averages over energy, so counts and shares are approximate.", "A shell's centre is the mean energy of the middle 80% of its filled states, over all its element's atoms, and its marks are the means around their 10% and 90% points. Its count includes its share of the bonds, so a formally empty shell has one too.", "Energies are from the Fermi level, and states are counted down to −12 eV, or −17 for Ta 5d. A shell may have gaps between its marks, so its centre is a mean and needn't be a level. Weight in a distant band can pull a mark far out, and the centre too.", "Densities of states are of both spins, and are converged to about 5%, except beside narrow peaks and in dips. Those at the Fermi level are averaged over about 0.1 eV, so beside a steep edge they take in its tail.", "The rest of the states lies in shells that aren't named, such as most elements' outer s, or in no orbital, as between the atoms. Most metals' empty p shells aren't projected on, so their neighbours' counts and shares take in part of that weight.", "These states are calculated without spin–orbit coupling, which would split Au 5d and Ta 5d."], "structure": {"cell": {"a": 3.441, "b": 13.444, "c": 4.611}, "sites": [["Ta", "2a", 0, 0, 0], ["Ta", "4i", 0, 0.3339, 0], ["Ta", "4j", 0, 0.1669, 0.5], ["Au", "2c", 0.5, 0, 0.5]], "relaxed_in": "r²SCAN", "starting_structure": "a calculated one from the Alexandria database"}, "values": {"filled_shells": {"Ta 5d": {"electrons_per_atom": 4.0, "centre_eV": -1.94, "lower_mark_eV": -4.8, "upper_mark_eV": -0.4}, "Au 5d": {"electrons_per_atom": 9.4, "centre_eV": -5.74, "lower_mark_eV": -6.4, "upper_mark_eV": -3.7}}, "states_at_the_fermi_level_per_eV_per_atom": 0.89, "mean_states_per_eV_per_atom_in_ranges_from_the_fermi_level": {"−1.5 to 0 eV": 1.14, "−0.3 to 0 eV": 0.95, "0 to 0.3 eV": 0.81, "0 to 1.5 eV": 0.64}, "shares_at_the_fermi_level_percent": {"Ta 5d": 79, "Au 5d": 4, "the rest": 17}, "states_at_the_fermi_level_per_eV_per_atom_of_its_element": {"Ta 5d": 0.84, "Au 5d": 0.2}}, "ground_state": {"method": "r²SCAN", "program": "our DFT code", "energy_above_hull_meV_per_atom": 58, "magnetic_order": "none"}, "notes_on_the_results": {"notes": ["Within 1.5 eV of the Fermi level the density of states, per eV and atom and averaged over about 0.1 eV, is highest (1.31) at −0.85 eV. It stays above half of that from −2.43 to +0.68 eV, which reaches beyond those 1.5 eV. Within 1.5 eV of the Fermi level it is lowest (0.44) at +1.05 eV."]}, "run_times": {"this_property": ["Our DFT code, r²SCAN single point with density of states (6 atoms, 968 k-points, 5,600-point k-mesh for the density of states): 31 s on 16 vCPUs (AMD EPYC)."]}}